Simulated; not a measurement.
{"formula": "SrLa2Ga2", "space_group": "P4/mbm", "property": "a calculation that gave no result", "of": {"calculation": "magnetocrystalline anisotropy", "settings": {"functional": "r2SCAN", "self-consistent": false}}, "method": {"name": "magnetocrystalline anisotropy, for the crystal as relaxed in r²SCAN", "program": "dft"}, "caution": "The crystal's structure or ground state is in some doubt; see the notes after the results.", "structure": {"cell": {"a": 8.273, "c": 4.542}, "sites": [["Sr", "2a", 0, 0, 0], ["La", "4h", 0.1677, 0.6677, 0.5], ["Ga", "4g", 0.3866, 0.8866, 0]], "relaxed_in": "r²SCAN", "starting_structure": "a calculated one from the Alexandria database"}, "ground_state": {"method": "r²SCAN", "program": "dft", "energy_above_hull_meV_per_atom": 71, "magnetic_order": "antiferromagnetic"}, "notes_on_the_results": {"notes": ["The anisotropy is not settled, since the spins' response to spin–orbit coupling could not be solved.", "The remaining notes are on the crystal's structure and ground state.", "Only some starts reach its moments, and DFT often gives such a metal moments that the real one lacks, so this one's may not be real."]}, "run_times": {"this_calculation": ["r²SCAN single point with force-theorem magnetic anisotropy, stopped by an error, 2 runs (20 atoms, 64 k-points, spin-polarised): 3.6 to 4.4 min each on 16 vCPUs (Intel Xeon)."]}}